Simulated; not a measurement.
{"formula": "BN", "space_group": "Fmm2", "property": "piezoelectric response", "method": {"name": "r²SCAN+rVV10, from the Berry phases and stresses of strained cells, the Born charges and the vibrations at Γ, at 0 K, with the response to a field in r²SCAN", "program": "dft", "known_error": "In our tests of r²SCAN on three crystals like wurtzite, d₃₃ was 2 to 20% from the measured one, and a soft crystal's coefficients, or those whose electrons' and atoms' parts largely cancel, can be much further off."}, "notes": ["The coefficients are the independent ones of one domain, in Voigt's notation, with x along a and y in the plane of a and b. e is for a held strain, and d for a free crystal.", "The remaining notes are on the crystal's structure and ground state.", "The gap in r²SCAN+rVV10 is typically 20 to 30% too narrow, by our tests."], "values": {"largest_longitudinal_e_C_per_m2": null, "largest_longitudinal_d_pC_per_N": null, "largest_shear_d_pC_per_N": null, "size_of_hydrostatic_d_pC_per_N": null, "largest_longitudinal_g_mV_m_per_N": null, "largest_thickness_coupling_k2_percent": null, "largest_shear_thickness_coupling_k2_percent": null, "largest_clamped_film_e31f_C_per_m2": null, "largest_harvesting_figure_GPa": null, "e_C_per_m2": null, "d_pC_per_N": null}, "structure": {"cell": {"a": 2.502, "b": 6.586, "c": 4.327}, "sites": [["B", "4a", 0, 0, 0], ["N", "4a", 0, 0, 0.3335]], "relaxed_in": "r²SCAN+rVV10", "starting_structure": "a calculated one from the Materials Project"}, "ground_state": {"method": "r²SCAN+rVV10", "program": "dft", "energy_above_hull_meV_per_atom": 0, "magnetic_order": "none"}, "notes_on_the_results": {"notes": ["No reliable coefficients were found. With the atoms free, the lowest eigenvalue of the elastic constants, which counts a shear's constant twice, is −7.9 GPa, so in this method the structure is mechanically unstable. The lowest eigenvalue belongs to the strain ε₄, with x along a and y in the plane of a and b. What the strained cells gave in r²SCAN+rVV10 follows. Those numbers are for a cell that is held in this shape, and don't count as results. Elastic constants, with the atoms free and no field: C₁₁ = 921, C₁₂ = 3.8, C₁₃ = 202, C₂₂ = 37.4, C₂₃ = −7.0, C₃₃ = 928, C₄₄ = −4.0, C₅₅ = 361 and C₆₆ = 11.9 GPa. Piezoelectric stress coefficients, with x along a and y in the plane of a and b: e₁₅ = 0.37, e₂₄ = 0.07, e₃₁ = 0.36, e₃₂ = 0.03 and e₃₃ = −0.38 C/m²."]}, "run_times": {"this_property": ["r²SCAN+rVV10 finite-difference Γ-point phonons with their ground state (2 atoms, 480 k-points): 31 s on 4 vCPUs (AMD EPYC).", "r²SCAN DFPT permittivity and Born charges with their ground state (2 atoms, 480 k-points, 2,240-point k-mesh for the field's response in a reduced basis): 49 s on 4 vCPUs (AMD EPYC).", "r²SCAN+rVV10 single point with Berry-phase polarisation, 7 runs (2 atoms, 10×10×10 k-mesh): 4 to 6 s each on 4 vCPUs (AMD EPYC), summing to 34 s.", "Together these used 7.6 vCPU-minutes."]}}